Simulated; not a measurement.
{"formula": "YMg2", "space_group": "P6_3/mmc", "property": "surface energy and work function", "of": {"face": "(1 0 -1 0)", "termination": "half a plane of Mg, with 2 Mg at 0.89 Å and Y2Mg at 1.76 Å beneath it as cut"}, "method": {"name": "r²SCAN on a slab", "program": "dft", "known_error": "In our r²SCAN tests, work functions were 0.2 eV too low on average and up to 0.7 (37 faces of 16 crystals), and five elements' mean surface energies within 21% of measurement; compounds' are untested."}, "notes": ["The surface stress is rough: in our test on one face of a metal, it went from 0.8 to 1.9 N/m with the mesh and the thickness.", "The cut leaves half of one plane on each side, and a face that ends in a whole plane can have very different values.", "The cut breaks 23.5 Y–Mg (3.53 to 3.55 Å), 16.8 Mg–Mg (3.05 to 3.10 Å) and 3.4 Y–Y (3.72 Å) bonds per nm², for the two new faces together.", "The slab is bare and stoichiometric. A learned potential (PET-OMat) chose its cut and starting positions, from which r²SCAN relaxed it. A reconstruction may have been missed, and no other thickness was tried."], "structure": {"cell": {"a": 6.051, "c": 9.866}, "sites": [["Y", "4f", "1/3", "2/3", 0.0652], ["Mg", "2a", 0, 0, 0], ["Mg", "6h", 0.8291, 0.6582, 0.25]], "relaxed_in": "r²SCAN", "starting_structure": "a measured one from the Crystallography Open Database", "slab": {"atoms": 24, "thickness_A": 10.5, "surface_cell": {"a": 6.05, "b": 9.87, "gamma": 90.0}}}, "values": {"surface_energy_J_per_m2": 1.0, "work_function_eV": 3.59, "tensile_surface_stress_averaged_over_directions_N_per_m": 0.5, "outer_atoms_move_out_from_slab_middle_A": {"Mg": -0.27}}, "ground_state": {"method": "r²SCAN", "program": "dft", "energy_above_hull_meV_per_atom": 0, "magnetic_order": "none"}, "notes_on_the_results": {"notes": ["Another cut of this face gives 0.97 J/m²."]}, "run_times": {"this_property": ["The learned potential PET-OMat, first guess at the structure, which DFT may not use (12 atoms): 8 s on 4 vCPUs (AMD EPYC).", "The learned potential PET-OMat, screening and relaxations of candidate slabs, 3 runs (at most 112 atoms): from 57 s (1 face) to 2.9 min (12 faces) on 16 vCPUs (AMD EPYC), summing to 5.1 min.", "r²SCAN relaxation in a fixed cell, 6 runs (cell with vacuum): from 22 s (24 atoms, 36 k-points, 4 steps) to 3.1 min (72 atoms, 12 k-points, 6 steps) on 16 vCPUs (AMD EPYC), summing to 8.6 min.", "r²SCAN single point, 10 runs: from 22 s (24 atoms, 81 k-points, cell with vacuum) to 1.8 min (36 atoms, 45 k-points, cell with vacuum) on 16 vCPUs (AMD EPYC), summing to 9.7 min.", "r²SCAN single point (12 atoms, 567 k-points): 13 s on 4 vCPUs (AMD EPYC).", "Together these used 6.3 vCPU-hours.", "These runs were for 6 cuts of its faces together."]}}